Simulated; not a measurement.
{"formula": "Sr2RhO5", "space_group": "Pnma", "property": "refractive index and optical absorption", "method": {"name": "r²SCAN by independent particles, moved to HSE06's gap, without excitons, local fields, phonons or spin–orbit coupling", "program": "dft", "known_error": "We have no test on magnets, and in our tests on 54 other crystals with direct gaps over 1.2 eV, it missed the refractive index measured below the gap by 3% on average."}, "notes": ["The onsets share the error of HSE06's gap. In our one test on a magnet of a 4d or 5d metal HSE06's gap was about 2 eV wider than the measured one, and in 44 magnetic insulators of 3d metals it missed by 0.7 eV on average.", "The remaining notes are on the crystal's structure and ground state.", "r²SCAN can choose the wrong magnetic order, or give one to a crystal that really has none."], "caution": "Some of these results are doubtful; see the notes after them.", "structure": {"cell": {"a": 7.105, "b": 5.478, "c": 10.947}, "sites": [["Sr", "4c", 0.0249, 0.25, 0.208], ["Sr", "4c", 0.3215, 0.25, 0.9181], ["Rh", "4c", 0.316, 0.25, 0.5635], ["O", "4a", 0, 0, 0], ["O", "4c", 0.2127, 0.25, 0.3982], ["O", "4c", 0.4599, 0.25, 0.7065], ["O", "8d", 0.1606, 0.5002, 0.6151]], "relaxed_in": "r²SCAN", "starting_structure": "a calculated one from the Alexandria database"}, "values": {"refractive_index_at_long_wavelengths": 2.83, "electronic_permittivity": 7.99, "refractive_index_at_589_nm": 3.49, "refractive_index_at_589_nm_by_polarisation": {"along a": 3.56, "along b": 3.63, "along c": 3.32}, "birefringence_at_long_wavelengths": 0.097, "birefringence_at_589_nm": 0.335, "abbe_number": null, "onset_of_direct_absorption_at_1_per_μm_eV": 1.6, "onset_above_band_gap_eV": 0.05, "onset_of_direct_absorption_at_10_per_μm_eV": 1.75, "direct_absorption_at_589_nm_per_μm": 34, "efficiency_of_an_ideal_solar_cell_0.5_μm_thick_by_direct_absorption_percent": 29.2}, "ground_state": {"method": "r²SCAN", "program": "dft", "energy_above_hull_meV_per_atom": 8, "magnetic_order": "antiferromagnetic"}, "notes_on_the_results": {"notes": ["Every transition is moved up by 0.81 eV, which makes the least direct gap 1.59 eV, as in HSE06. The band gap in HSE06 is 1.55 eV, and without phonons nothing is absorbed between the two.", "The transition across r²SCAN's least direct gap is forbidden or nearly so: its Kane energy 2|p|²/m is under 0.01 eV. The first transition at that point whose mean Kane energy is 1 eV or more lies 2.76 eV higher.", "Some polarisation reaches 1 per μm at 1.59 eV, and at 1.68 eV all of them do, a spread of 0.09 eV. By axis, it is first reached at 1.59 eV along a, 1.68 eV along b and 1.60 eV along c.", "Up to 9 eV, the mean ε₂, smoothed by 0.1 eV, has peaks of 10 at 2.4 eV, 4.8 at 4.7 eV and 4.8 at 6.5 eV.", "Light of 589 nm lies above the direct gap, so the index there is the real part of a complex one, which we haven't tested and which can change fast with the wavelength. The mean index doesn't rise from 656 nm to 486, where it is 3.79 and 2.86, so it has no Abbe number.", "Sunlight (AM1.5G) offers 27.4 mA/cm² above the band gap of 1.55 eV, of which a film 500 nm thick on a mirror, with no reflection at its front, absorbs 25.5. With only the radiative loss of a perfect absorber with that gap, a film's efficiency would be 29.2%. That is as uncertain as the absorption near the edge.", "The shift exceeds the gap that it corrects, so the strength of the absorption near the edge is uncertain. Where that absorption is strong, the index is uncertain too, even at long wavelengths. In a magnet one shift for all transitions is crude, and those within an ion's own shell, which colour many such crystals, are missing. Its magnetic order, with its orbitals, has less symmetry than the given structure, and so adds to any difference between polarisations. Domains, or warmth, would average that part out.", "The order of its spins splits polarisations that the given structure makes alike, so the spread of the onsets is unsure, and the birefringence may owe something to that order.", "The remaining notes are on the crystal's structure and ground state.", "Without a U, the gap in r²SCAN of a compound with moments on an open d shell can be several times too narrow.", "The ground state leaves out spin–orbit coupling, which is strong on Rh, and can change or remove the moments, and with them the order and any gap."]}, "run_times": {"this_property": ["HSE06 single point with band energies (64 atoms, 6 k-points, bands at 9 k-points, spin-polarised): 4.1 min on 32 vCPUs (Intel Xeon).", "r²SCAN single point with independent-particle optics (64 atoms, 54 k-points, 572 bands, k·p interpolation between the k-points, spin-polarised): 6.3 min on 16 vCPUs (Intel Xeon).", "r²SCAN single point with independent-particle optics (64 atoms, 54 k-points, 1 k-point for the optics, 201 empty bands, spin-polarised): 3.1 min on 16 vCPUs (Intel Xeon).", "Together these used 4.7 vCPU-hours."]}}